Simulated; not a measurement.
{"formula": "Y3MgAgAu2In2", "space_group": "Amm2", "property": "Mössbauer parameters", "of": {"nucleus": "197Au"}, "method": {"name": "r²SCAN", "program": "dft", "known_error": "Those of linear gold(I) were 11 to 38% too small, and those of square-planar gold(III) up to 1.9 mm/s off, most of all where the measured one is near zero."}, "notes": ["Spin–orbit coupling is left out, which can move the gradients at and beside Au and In. In our tests it moved some heavy elements' by next to nothing, and Bi's in Bi₂Se₃ by over half.", "The line was fitted to shifts from −1.47 to +2.45 mm/s, so one outside that range may be further off."], "structure": {"cell": {"a": 3.929, "b": 13.546, "c": 7.717}, "sites": [["Y", "2a", 0, 0, 0], ["Y", "4d", 0, 0.2065, 0.3839], ["Mg", "2b", 0.5, 0, 0.336], ["Ag", "2a", 0, 0, 0.5836], ["Au", "4e", 0.5, 0.1622, 0.0944], ["In", "4e", 0.5, 0.1297, 0.7144]], "relaxed_in": "r²SCAN", "starting_structure": "a calculated one from the Open Quantum Materials Database"}, "values": {"sites": {"Au": {"isomer_shift_mm_per_s": null, "quadrupole_splitting_mm_per_s": 2.49, "Vzz_1e21_V_per_m2": 22.6, "asymmetry": 0.48, "Vzz_axis": "along a"}}}, "ground_state": {"method": "r²SCAN", "program": "dft", "energy_above_hull_meV_per_atom": 0, "magnetic_order": "none"}, "notes_on_the_results": {"notes": ["The parameters are for atoms at rest. Velocities are for the γ ray of 77.3 keV. The splitting has the sign of eQVzz, for the ground level's tabulated quadrupole moment Q of +547 mb (Stone, IAEA, INDC(NDS)-0833, 2021).", "At Au the isomer shift comes out as +5.80 mm/s.", "By Löwdin's projections in the DFT code, Au's d orbitals hold 9.57 electrons, and dxy + dx²−y² − (dxz + dyz)/2 − dz² is −0.01, with z along the axis of Vzz. These counts move charge from anions to cations, so they compare only between sites with like neighbours, and to about 0.03 electron. A positive imbalance makes Vzz more positive, but uneven p orbitals, which aren't counted, often outweigh it.", "The isomer shift is against a source in Pt, from the density at the nucleus by a straight line that is fitted to the measured shifts of 12 sites. It misses those by nearly a fifth of their range, so the shift isn't given as a value."]}, "run_times": {"this_property": ["r²SCAN single point with electric field gradients (9 atoms, 1,920 k-points): 4.0 min on 4 vCPUs (Intel Xeon).", "r²SCAN single point with electric field gradients on a coarser k-mesh as a check (9 atoms, 1,040 k-points): 2.5 min on 4 vCPUs (Intel Xeon).", "r²SCAN single point (9 atoms, 480 k-points): 58 s on 4 vCPUs (AMD EPYC).", "Together these used 30 vCPU-minutes."]}}